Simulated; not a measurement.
{"formula": "Sr3Ge2", "space_group": "P4/mbm", "property": "magnetic moments under pressure", "method": {"name": "r²SCAN, from cells of slightly less and more volume with the shape and atoms relaxed, at 0 K", "program": "dft", "known_error": "In our tests of r²SCAN on three strongly magnetic metals, the net moment's fall with pressure was within 12% of the measured one in two of them, but three times too small in YFe₂, and in 29 crystals whose d ln m/d ln V was 1 or more, another meta-GGA found no magnetic order in half, and typically differed by a factor of two in the rest."}, "caution": "The crystal's structure or ground state is in some doubt; see the notes after the results.", "values": {"log_moment_slope_with_log_volume": 2.6, "hydrostatic_bulk_modulus_GPa": 32.4}, "structure": {"cell": {"a": 8.199, "c": 4.806}, "sites": [["Sr", "2a", 0, 0, 0], ["Sr", "4h", 0.1694, 0.6694, 0.5], ["Ge", "4g", 0.3898, 0.8898, 0]], "relaxed_in": "r²SCAN", "starting_structure": "a calculated one from the Alexandria database"}, "ground_state": {"method": "r²SCAN", "program": "dft", "energy_above_hull_meV_per_atom": 90, "magnetic_order": "ferrimagnetic", "kind_of_order_is_decided_in_this_method": false}, "notes_on_the_results": {"notes": ["With 2% less and more volume (steps of 0.02 in ln V), and the shape and atoms relaxed, in the same magnetic order, the pressure changes by +0.68 and −0.62 GPa, which is a bulk modulus of 32.4 GPa. Each 1% of volume changes a by 0.23% and c by 0.54%.", "The integral of the spin density's size, which is 0.21 μB per atom, changes by −5.12% when squeezed and by +5.29% when stretched, so d ln m/d ln V is 2.60. The net moment changes by +0.051 and −0.050 μB per formula unit.", "The remaining notes are on the crystal's structure and ground state.", "The magnetic order is undecided, since a rougher run with opposed spins, which are slight within the atomic spheres, ended near or below parallel spins and wasn't followed up. DFT often gives a metal weak moments that the real one lacks, so this one's may not be real."]}, "run_times": {"this_property": ["r²SCAN relaxation in a fixed cell, 7 runs (10 atoms, 252 k-points, spin-polarised): from 19 s (1 step) to 43 s (3 steps) on 16 vCPUs (Intel Xeon), summing to 3.2 min."]}}